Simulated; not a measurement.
{"formula": "MgZnCoF6", "space_group": "P-31c", "property": "effective masses", "method": {"name": "r²SCAN+U without spin–orbit coupling or phonons, as the bare bands' conductivity masses, averaged over each edge's carriers at 300 K", "program": "The DFT code and BoltzTraP2 26.3.1"}, "notes": ["A carrier's mass is the harmonic mean over directions.", "The distance to the next band is the least at one k-point, among the states within 0.1 eV of the edge.", "A density-of-states mass is that of one band with both spins which would hold as many carriers.", "The moments are held in their order, which a real crystal may have lost at 300 K. Another order, even of nearly the same energy, can halve or double a heavy mass.", "Values are capped at 50 mₑ. A heavier mass is only rough, and the interpolation's noise can make it far too light.", "These masses can depend strongly on the U, and with the same U two codes differed by a quarter in one of our tests. Real carriers in such a crystal may hop as small polarons, which are left out.", "The remaining notes are on the crystal's structure and ground state.", "In our tests on five chlorides and bromides, the gap in r²SCAN with a U was up to 1.5 eV too narrow. We have tested no fluoride, whose gap may be several eV too narrow.", "r²SCAN+U can choose the wrong magnetic order, or give one to a crystal that really has none."], "caution": "Some of these results are doubtful; see the notes after them.", "structure": {"cell": {"a": 5.124, "c": 8.819}, "sites": [["Mg", "2b", 0, 0, 0], ["Zn", "2c", "1/3", "2/3", 0.25], ["Co", "2d", "2/3", "1/3", 0.25], ["F", "12i", -0.0023, 0.3256, 0.6274]], "relaxed_in": "r²SCAN+U (U = 2.3 eV on Co)", "starting_structure": "a calculated one from the Alexandria database"}, "values": {"electron_mass_mₑ": "over 50", "electron_masses_by_direction_mₑ": {"in the ab plane": "over 50", "along c": "over 50"}, "electron_density_of_states_mass_mₑ": 27, "effective_density_of_conduction_states_at_300_K_per_cm3": 3.4e+21, "conduction_bottom_at": "Γ", "distance_to_the_next_conduction_band_of_its_spin_eV": 0.0, "distance_to_the_conduction_bottom_of_the_other_spin_eV": 0.22, "hole_mass_mₑ": "over 50", "hole_masses_by_direction_mₑ": {"in the ab plane": 45, "along c": "over 50"}, "hole_density_of_states_mass_mₑ": 41, "effective_density_of_valence_states_at_300_K_per_cm3": 6.6e+21, "valence_top_at": "M", "distance_to_the_next_valence_band_of_its_spin_eV": 0.0, "distance_to_the_valence_top_of_the_other_spin_eV": 0.8}, "ground_state": {"method": "r²SCAN+U", "program": "dft", "energy_above_hull_meV_per_atom": 34, "magnetic_order": "ferromagnetic", "kind_of_order_is_decided_in_this_method": false}, "notes_on_the_results": {"notes": ["Electrons, whose edge lies at Γ: 330 mₑ in the ab plane and 480 along c, with a harmonic mean of 370. Their density-of-states mass, that of one band with both spins which would hold as many carriers as all their valleys do, is 26.6 mₑ. At the edge's own wavevector, the next band of its spin lies 0.02 eV higher. Among the states within 0.1 eV of the edge, that vertical distance falls to zero. The other spin's edge lies about 0.22 eV higher.", "The valence band comes within 0.02 eV of its top at Γ too.", "Holes, whose edge lies at M: 45.4 mₑ in the ab plane and 720 along c, with a harmonic mean of 66. Their band comes within 0.02 eV of that edge at Γ, where the gap counts as direct. Their density-of-states mass, that of one band with both spins which would hold as many carriers as all their valleys do, is 41.1 mₑ. Two bands of one spin meet at the edge. The other spin's edge lies about 0.80 eV lower.", "A check of the slopes at some points suggests that the interpolation makes the electrons about 10% too heavy.", "The remaining notes are on the crystal's structure and ground state.", "The magnetic order is undecided, since the lowest states are too close to rank with confidence."], "on_the_method": {"known_error": "We have no test on magnets or on bands as narrow as its electrons' and holes', whose masses depend strongly on the functional and the U, and whose real carriers often hop as small polarons."}}, "run_times": {"this_property": ["r²SCAN+U single point with band energies, 5 runs (18 atoms, 320 k-points, spin-polarised): from 12 s (bands at 40 k-points) to 60 s (bands at 320 k-points) on 16 vCPUs (AMD EPYC), summing to 2.7 min.", "BoltzTraP2, band interpolation and Boltzmann transport (18 atoms, 8 bands, 55 irreducible k-points): 5 s on 4 vCPUs (Intel Xeon).", "Together these used 43 vCPU-minutes."]}}